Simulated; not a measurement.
{"formula": "Ag2BeSnSe4", "space_group": "I-4", "property": "Seebeck coefficient against doping and temperature", "of": {"carriers": "electrons"}, "method": {"name": "Boltzmann equation at a constant relaxation time, on r²SCAN's bands with spin–orbit coupling and without rVV10", "program": "The DFT code and BoltzTraP2 26.3.1", "known_error": "In our tests on 18 doped crystals with gaps under 1 eV in r²SCAN, it missed 76 measured coefficients by 24 μV/K in the median, and nine in ten by under 100."}, "notes": ["BoltzTraP2 interpolated the bands from 349 k-points that symmetry leaves distinct, and misses further points near the edges by about 2 meV.", "Each mass is that of one parabolic band with as many electrons and the same conductivity or Seebeck coefficient. Those are of the electrons alone, and count the undoped crystal's own among them.", "The values without an axis are for grains of all orientations side by side.", "While one sign of carrier conducts, the coefficient depends on how the relaxation time changes with energy, and not on its length. The second set of values has scattering in proportion to the density of states, which in doped crystals missed measurements by more, nearly always falling short, and sometimes had the wrong sign.", "Doping only moves the Fermi level in the static crystal's bands, which is crude at 10²¹ per cm³. Phonon drag and polarons are left out, and whether the crystal can be so doped or so heated isn't calculated.", "The remaining notes are on the crystal's structure and ground state.", "r²SCAN+rVV10 puts Cu's and Ag's filled d levels too high, so such a compound's gap is typically 0.6 to 1.1 eV too narrow, and can close."], "caution": "Some of these results are doubtful; see the notes after them.", "values": {"net_doping_per_cm3": [1e+18, 1e+19, 1e+20, 1e+21], "seebeck_coefficient_microvolt_per_K": {"300 K": [-237, -86, -34, null], "600 K": [-332, -156, -76, null], "900 K": [-390, -222, -118, null]}, "seebeck_coefficient_with_scattering_by_density_of_states_microvolt_per_K": {"300 K": [-182, -45, 24, null], "600 K": [-267, -94, 20, null], "900 K": [-319, -138, 1, null]}, "seebeck_coefficient_by_axis_microvolt_per_K": {"a": {"300 K": [-237, -86, -34, null], "600 K": [-333, -157, -78, null], "900 K": [-392, -224, -123, null]}, "c": {"300 K": [-236, -85, -33, null], "600 K": [-330, -154, -71, null], "900 K": [-387, -217, -108, null]}}, "conductivity_over_relaxation_time_1e18_per_ohm_m_s": {"300 K": [0.19, 1.7, 10, null], "600 K": [0.17, 1.5, 9.4, null], "900 K": [0.15, 1.3, 8.3, null]}, "conductivity_over_relaxation_time_by_axis_1e18_per_ohm_m_s": {"a": {"300 K": [0.19, 1.7, 10, null], "600 K": [0.17, 1.5, 9.5, null], "900 K": [0.15, 1.3, 8.4, null]}, "c": {"300 K": [0.2, 1.7, 9.9, null], "600 K": [0.17, 1.6, 9.3, null], "900 K": [0.15, 1.3, 8.1, null]}}, "undoped_seebeck_coefficient_microvolt_per_K": {"600 K": -509, "900 K": -350}, "undoped_seebeck_coefficient_with_scattering_by_density_of_states_microvolt_per_K": {"600 K": -694, "900 K": -443}, "undoped_seebeck_coefficient_by_axis_microvolt_per_K": {"a": {"600 K": -506, "900 K": -345}, "c": {"600 K": -515, "900 K": -359}}, "undoped_conductivity_over_relaxation_time_1e18_per_ohm_m_s": {"600 K": 0.0012, "900 K": 0.038}, "undoped_conductivity_over_relaxation_time_by_axis_1e18_per_ohm_m_s": {"a": {"600 K": 0.0012, "900 K": 0.038}, "c": {"600 K": 0.0012, "900 K": 0.038}}, "undoped_carriers_of_each_sign_per_cm3": {"600 K": 6100000000000000.0, "900 K": 2.4e+17}, "fermi_level_above_the_conduction_band_bottom_eV": {"300 K": [0.0, 0.11, 0.39, null], "600 K": [-0.07, 0.09, 0.36, null], "900 K": [-0.16, 0.04, 0.31, null]}, "conductivity_mass_in_electron_masses": {"300 K": [0.15, 0.17, 0.28, null], "600 K": [0.17, 0.18, 0.3, null], "900 K": [0.2, 0.22, 0.34, null]}, "seebeck_mass_in_electron_masses": {"300 K": [0.13, 0.14, 0.24, null], "600 K": [0.14, 0.15, 0.28, null], "900 K": [0.17, 0.18, 0.32, null]}, "highest_power_factor_over_relaxation_time_1e10_W_per_m_K2_s": {"300 K": 3.4, "600 K": 10, "900 K": 18}, "doping_at_that_power_factor_per_cm3": {"300 K": 2e+20, "600 K": 3e+20, "900 K": 4e+20}, "seebeck_coefficient_at_that_power_factor_microvolt_per_K": {"300 K": -44, "600 K": -73, "900 K": -93}, "with_a_coefficient_of_at_least_100_microvolt_per_K": {"highest_power_factor_over_relaxation_time_1e10_W_per_m_K2_s": {"300 K": 1.4, "600 K": 3.8, "900 K": 17}, "doping_at_that_power_factor_per_cm3": {"300 K": 4e+18, "600 K": 2e+19, "900 K": 3e+20}, "seebeck_coefficient_at_that_power_factor_microvolt_per_K": {"300 K": -137, "600 K": -128, "900 K": -101}}, "gap_of_these_bands_eV": 0.85}, "structure": {"cell": {"a": 5.965, "c": 10.844}, "sites": [["Ag", "2a", 0, 0, 0], ["Ag", "2c", 0, 0.5, 0.25], ["Be", "2b", 0, 0, 0.5], ["Sn", "2d", 0, 0.5, 0.75], ["Se", "8g", 0.2159, 0.227, 0.6127]], "relaxed_in": "r²SCAN+rVV10", "starting_structure": "a calculated one from the Alexandria database"}, "ground_state": {"method": "r²SCAN+rVV10", "program": "dft", "energy_above_hull_meV_per_atom": 15, "magnetic_order": "none"}, "notes_on_the_results": {"notes": ["The undoped crystal's own electrons and holes change the coefficient by 10 μV/K or more up to 10¹⁸ per cm³ at 900 K, and the second set's often at heavier doping and lower temperature too. Those values hang on the gap, and on giving electrons and holes the same relaxation time. r²SCAN usually makes a gap too narrow. HSE06 gives these bands a gap of 1.39 eV.", "The bands have a gap of 0.85 eV, against a gap of 0.90 eV without spin–orbit coupling.", "Within 0.3 eV of their bottom, the conduction bands have minima at Γ (one valley).", "The undoped values hang on the gap, and the coefficient above all on the assumption that electrons and holes have the same relaxation time. At 600 K they hold only for a perfect crystal, since a real one's defects can outnumber so few carriers. At 300 K the gap is too wide for the sums to give them.", "A null Seebeck coefficient at one doping is where the Fermi level would lie over 0.5 eV beyond the gap, which wasn't calculated.", "The highest power factor is sought among the dopings of 10¹⁷ to 10²¹ per cm³ that give the coefficient the carriers' own sign, and leave the Fermi level within 0.5 eV of the gap. At 300, 600 and 900 K it is still rising at one of those limits. At 300, 600 and 900 K its coefficient is under 100 μV/K in size, so the carriers' own conduction of heat would leave a poor thermoelectric."]}, "run_times": {"this_property": ["r²SCAN single point, 2 runs (8 atoms): 10 s (4×4×4 k-mesh) and 19 s (200 k-points) on 4 vCPUs (AMD EPYC).", "r²SCAN single point with band energies, 2 runs (8 atoms, 128 k-points): 15 s (bands at 3 k-points) and 32 s (bands at 97 k-points) on 4 vCPUs (AMD EPYC).", "r²SCAN+SOC single point with band energies, 4 runs (8 atoms, 5×5×5 k-mesh): from 20 s (bands at 21 k-points) to 61 s (bands at 180 k-points) on 16 vCPUs (AMD EPYC), summing to 2.6 min.", "BoltzTraP2, band interpolation and Boltzmann transport (8 atoms, 10 bands, 349 irreducible k-points): 11 s on 4 vCPUs (AMD EPYC).", "BoltzTraP2, band interpolation and search for valleys (8 atoms, 10 bands, 349 irreducible k-points): 9 s on 4 vCPUs (AMD EPYC).", "Together these used 48 vCPU-minutes."]}}